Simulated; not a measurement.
{"formula": "Sr6Bi3O2", "space_group": "I4/mmm", "property": "phonon spectrum", "method": {"name": "harmonic phonons by finite displacements in r²SCAN+rVV10", "program": "The DFT code for the forces and phonopy 4.13 for the interpolation, with our own scripts for the force constants and sums", "known_error": "In our tests on crystals that r²SCAN makes metals without moments, the entropy at 298 K was typically 2% from the measured one and at worst 13% too low (13 crystals), the highest optical frequency at Γ, without any longitudinal shift, typically 4% and at worst 14% (14), and the zone's boundary wasn't tested."}, "notes": ["The force constants are from frozen waves at 10 distinct wavevectors, on a superlattice that is at least 14 Å across. The softest waves were calculated again with more k-points.", "The electrons are smeared by 0.15 eV, which weakens any anomaly that comes from the Fermi surface.", "The sums over the modes are given whether or not the crystal survives to each temperature, and leave out anharmonicity, thermal expansion and the electrons' part.", "The k-points can move a metal's low modes far: in our tests a denser mesh raised one by half in one metal, and made a large imaginary one real in another.", "An instability that the Fermi surface causes between the calculated wavevectors could be missed, as could a weak one to a uniform strain.", "The Debye temperature is that of a Debye spectrum with the same mean frequency, and can lie far from the usual one, which rests on the sound waves.", "The dispersion's lines are in the reciprocal axes of the conventional cell, and run from Γ up to the wave that doubles the primitive cell.", "Wavevectors q are in the reciprocal axes of the conventional cell.", "The vibrations are calculated without spin–orbit coupling, which can shift them with such heavy atoms."], "structure": {"cell": {"a": 5.002, "c": 26.972}, "sites": [["Sr", "4e", 0, 0, 0.3065], ["Sr", "8g", 0, 0.5, 0.0858], ["Bi", "2a", 0, 0, 0], ["Bi", "4e", 0, 0, 0.1779], ["O", "4e", 0, 0, 0.3964]], "relaxed_in": "r²SCAN+rVV10", "starting_structure": "a calculated one from the Alexandria database"}, "values": {"has_imaginary_modes": false, "highest_frequency_cm-1": 327, "optical_frequencies_at_gamma_cm-1": [34, 34, 56, 56, 69, 83, 84, 84, 84, 86, 90, 90, 95, 99, 99, 102, 102, 110, 148, 148, 155, 155, 157, 157, 241, 241, 241, 241, 322, 327], "frequencies_at_zone_boundary_cm-1": {"q = (0, 0, 1)": [17, 17, 27, 27, 41, 45, 57, 57, 79, 84, 84, 86, 91, 91, 94, 95, 97, 97, 104, 104, 105, 145, 151, 155, 155, 157, 157, 241, 241, 241, 241, 323, 326], "q = (1/2, 0, 1/2)": [47, 54, 56, 61, 63, 65, 65, 71, 73, 80, 81, 82, 88, 89, 102, 115, 116, 120, 121, 125, 127, 129, 130, 135, 136, 157, 157, 244, 245, 312, 313, 320, 322], "q = (1/2, 1/2, 0)": [54, 56, 59, 60, 63, 63, 65, 66, 68, 68, 79, 82, 83, 86, 88, 89, 94, 116, 119, 119, 120, 124, 126, 167, 171, 193, 195, 305, 307, 319, 320, 322, 322]}, "dispersion_cm-1": {"(ζ, 0, 0)": {"ζ = 0": [0, 0, 0, 34, 34, 56, 56, 69, 83, 84, 84, 84, 86, 90, 90, 95, 99, 99, 102, 102, 110, 148, 148, 155, 155, 157, 157, 241, 241, 241, 241, 322, 327], "ζ = 1/2": [47, 54, 55, 63, 63, 64, 65, 72, 72, 81, 81, 82, 85, 91, 101, 115, 116, 120, 121, 125, 127, 129, 130, 135, 136, 157, 157, 244, 245, 312, 313, 320, 322], "ζ = 1": [17, 17, 27, 27, 41, 45, 57, 57, 79, 84, 84, 86, 91, 91, 94, 95, 97, 97, 104, 104, 105, 145, 151, 155, 155, 157, 157, 241, 241, 241, 241, 323, 326]}, "(ζ, ζ, 0)": {"ζ = 0": [0, 0, 0, 34, 34, 56, 56, 69, 83, 84, 84, 84, 86, 90, 90, 95, 99, 99, 102, 102, 110, 148, 148, 155, 155, 157, 157, 241, 241, 241, 241, 322, 327], "ζ = 1/4": [34, 43, 49, 50, 56, 64, 64, 71, 78, 78, 85, 86, 86, 87, 87, 102, 104, 111, 115, 125, 126, 129, 134, 144, 148, 170, 171, 278, 281, 283, 284, 323, 325], "ζ = 1/2": [54, 56, 59, 60, 63, 63, 65, 66, 68, 68, 79, 82, 83, 86, 88, 89, 94, 116, 119, 119, 120, 124, 126, 167, 171, 193, 195, 305, 307, 319, 320, 322, 322]}, "(0, 0, ζ)": {"ζ = 0": [0, 0, 0, 34, 34, 56, 56, 69, 83, 84, 84, 84, 86, 90, 90, 95, 99, 99, 102, 102, 110, 148, 148, 155, 155, 157, 157, 241, 241, 241, 241, 322, 327], "ζ = 1/2": [11, 11, 22, 31, 31, 57, 57, 61, 80, 84, 84, 86, 90, 90, 92, 94, 98, 98, 103, 103, 108, 146, 150, 155, 155, 157, 157, 241, 241, 241, 241, 322, 327], "ζ = 1": [17, 17, 27, 27, 41, 45, 57, 57, 79, 84, 84, 86, 91, 91, 94, 95, 97, 97, 104, 104, 105, 145, 151, 155, 155, 157, 157, 241, 241, 241, 241, 323, 326]}}, "density_of_states": {"bin_width_cm-1": 20, "percent_of_modes": [0, 3, 12, 15, 17, 14, 8, 8, 4, 1, 0, 0, 4, 2, 3, 3, 6]}, "mean_frequency_cm-1": 132, "mean_frequency_by_element_cm-1": {"Sr": 113, "Bi": 68, "O": 287}, "debye_temperature_of_the_mean_frequency_K": 254, "widest_gap_cm-1": 46, "branch_groups": [{"branches": 27, "range_cm-1": [0, 195], "kinetic_energy_percent": {"Sr": 66, "Bi": 33}}, {"branches": 6, "range_cm-1": [241, 327], "kinetic_energy_percent": {"O": 97}}], "zero_point_energy_meV_per_atom": 24.6, "vibrational_free_energy_meV_per_atom": {"50 K": 23, "100 K": 17, "200 K": -9, "298 K": -47, "600 K": -206, "1000 K": -476}, "vibrational_entropy_J_per_K_mol_atoms": {"50 K": 7.0, "100 K": 17.5, "200 K": 32.0, "298 K": 41.3, "600 K": 58.3, "1000 K": 70.9}, "isochoric_heat_capacity_J_per_K_mol_atoms": {"50 K": 11.5, "100 K": 18.4, "200 K": 22.7, "298 K": 23.8, "600 K": 24.7, "1000 K": 24.8}, "isochoric_specific_heat_at_298_K_J_per_g_K": 0.221, "mean_on_site_force_constant_N_per_m": {"Sr": 74, "Bi": 63, "O": 80}, "rms_displacement_along_one_axis_at_298_K_Å": {"Sr": 0.107, "Bi": 0.105, "O": 0.101}, "rms_displacement_along_one_axis_at_0_K_Å": {"Sr": 0.045, "Bi": 0.037, "O": 0.063}, "rms_displacement_by_axis_at_298_K_Å": {"Sr": {"c": 0.108, "perpendicular to c": 0.106}, "Bi": {"c": 0.095, "perpendicular to c": 0.11}, "O": {"c": 0.103, "perpendicular to c": 0.101}}}, "ground_state": {"method": "r²SCAN+rVV10", "program": "dft", "energy_above_hull_meV_per_atom": 71, "magnetic_order": "none"}, "notes_on_the_results": {"notes": ["The zone's boundary is listed only where a wave doubles the cell. The softest mode there has 55% of its kinetic energy on Bi and 42% on Sr, and moves the atoms mostly perpendicular to c.", "The remaining notes are on the crystal's structure and ground state.", "Spin–orbit coupling takes the ground state's density of states at the Fermi level from 0.47 to 0.33 per eV per atom."]}, "run_times": {"this_property": ["r²SCAN+rVV10 single point, 74 runs: from 14 s (11 atoms, 1,024 k-points) to 14 min (44 atoms, 128 k-points) on 16 vCPUs, summing to 7.4 h.", "phonopy, phonon spectrum and thermal properties from given force constants (11 atoms): 2 s on 4 vCPUs (Intel Xeon).", "phonopy, phonon density of states from given force constants (11 atoms): 2 s on 4 vCPUs (Intel Xeon).", "phonopy, phonon dispersion from given force constants (11 atoms): 1 s on 4 vCPUs (Intel Xeon).", "Together these used 118 vCPU-hours."]}}